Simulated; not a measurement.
{"formula": "MgCd3Se4", "space_group": "P-43m", "property": "large polarons", "method": {"name": "r²SCAN+rVV10, by Fröhlich's model and Feynman's solution of it, from the band masses, the Born charges and the vibrations at Γ, with the response to a field in r²SCAN", "program": "dft", "known_error": "In our tests on six simple semiconductors and halides, the electrons' coupling lay within 20% of the value that follows from measurements in five (listed by Devreese, arXiv:cond-mat/0004497) and was half of it in CuCl (whose measured phonon we took from memory), and holes, edges of d or f bands and compounds of Pb, Bi or Po weren't tested."}, "notes": ["Spin–orbit coupling is left out. Where the edge is made of the p, d or f levels of Se, it can change a mass severalfold, and the other values change with the mass.", "Masses are in electron masses, at the polar phonons' energy from each band edge, and α is the Fröhlich coupling. The model leaves out short-range forces, which can trap a carrier whatever its α.", "The remaining notes are on the crystal's structure and ground state.", "The gap in r²SCAN+rVV10 is typically 20 to 30% too narrow, by our tests."], "values": {"electron_frohlich_coupling": 0.509, "electron_polaron_binding_meV": 14, "electron_polaron_mass_m_e": 0.15, "hole_frohlich_coupling": 1.29, "hole_polaron_binding_meV": 35, "hole_polaron_mass_m_e": 1.2, "mean_longitudinal_polar_phonon_meV": 27}, "structure": {"cell": {"a": 6.057}, "sites": [["Mg", "1a", 0, 0, 0], ["Cd", "3c", 0, 0.5, 0.5], ["Se", "4e", 0.2446, 0.2446, 0.2446]], "relaxed_in": "r²SCAN+rVV10", "starting_structure": "a calculated one from the Open Quantum Materials Database"}, "ground_state": {"method": "r²SCAN+rVV10", "program": "dft", "energy_above_hull_meV_per_atom": 8, "magnetic_order": "none"}, "notes_on_the_results": {"notes": ["ε∞ is 5.76 and ε₀ is 8.85, and 1/ε∞ − 1/ε₀, as a mean over directions, is 0.0607. The longitudinal polar modes that screen most lie between 24 and 37 meV.", "Electrons, at Γ: the conductivity mass is 0.13, and α uses ⟨√m⟩² = 0.13. Summed over the polar modes, α is 0.51, and with a mean phonon of 27 meV the length √(ħ/2mω) is 32.4 Å. The polaron is bound by 13.8 meV, and its mass is 0.15.", "Holes, at Γ: the conductivity mass is 0.94, and α uses ⟨√m⟩² = 0.86, over 3 bands. Summed over the polar modes, α is 1.29, and with a mean phonon of 27 meV the length √(ħ/2mω) is 12.8 Å. The polaron is bound by 35.2 meV, and its mass is 1.2. By direction and band, the masses run from about 0.12 to 3.8 or more, so one mass stands for them only roughly."]}, "run_times": {"this_property": ["r²SCAN+rVV10 finite-difference Γ-point phonons with their ground state (8 atoms, 5×5×5 k-mesh): 58 s on 16 vCPUs (Intel Xeon).", "r²SCAN DFPT permittivity and Born charges with their ground state (8 atoms, 5×5×5 k-mesh, 10×10×10 k-mesh for the field's response in a reduced basis): 85 s on 16 vCPUs (Intel Xeon).", "r²SCAN+rVV10 single point with band energies (8 atoms, 54 k-points, bands at 49 k-points): 18 s on 4 vCPUs (AMD EPYC).", "Together these used 39 vCPU-minutes."]}}